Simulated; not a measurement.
{"formula": "Ba6MgSi2", "space_group": "Immm", "property": "magnetic moments under pressure", "method": {"name": "r²SCAN, from cells of slightly less and more volume with the shape and atoms relaxed, at 0 K", "program": "dft", "known_error": "In our tests of r²SCAN on three strongly magnetic metals, the net moment's fall with pressure was within 12% of the measured one in two of them, but three times too small in YFe₂, and in 29 crystals whose d ln m/d ln V was 1 or more, another meta-GGA found no magnetic order in half, and typically differed by a factor of two in the rest."}, "caution": "Some of these results are doubtful; see the notes after them.", "values": {"log_moment_slope_with_log_volume": 0.37, "hydrostatic_bulk_modulus_GPa": 13.9}, "structure": {"cell": {"a": 11.66, "b": 11.5, "c": 12.012}, "sites": [["Ba", "8l", 0, 0.3073, 0.319], ["Ba", "8m", 0.2177, 0, 0.2235], ["Ba", "8n", 0.18, 0.2943, 0], ["Mg", "2a", 0, 0, 0], ["Mg", "2c", 0.5, 0.5, 0], ["Si", "4e", 0.392, 0, 0], ["Si", "4j", 0.5, 0, 0.3974]], "relaxed_in": "r²SCAN", "starting_structure": "a calculated one from the Alexandria database"}, "ground_state": {"method": "r²SCAN", "program": "dft", "energy_above_hull_meV_per_atom": 52, "magnetic_order": "antiferromagnetic"}, "notes_on_the_results": {"notes": ["With 2% less and more volume (steps of 0.02 in ln V), and the shape and atoms relaxed, in the same magnetic order, the pressure changes by +0.29 and −0.27 GPa, which is a bulk modulus of 13.9 GPa. Each 1% of volume changes a by 0.43%, b by 0.34% and c by 0.23%.", "The integral of the spin density's size, which is 0.29 μB per atom, changes by −0.88% when squeezed and by +0.58% when stretched, so d ln m/d ln V is 0.37.", "Its elastic constants didn't settle whether the structure is mechanically stable, and these results are for it with its symmetry kept.", "The remaining notes are on the crystal's structure and ground state.", "DFT often gives a metal weak moments that the real one lacks, so this one's may not be real.", "In its magnetic order, a distortion strains the crystal by up to 0.5% and shifts atoms by up to 0.03 Å, which is averaged out in the structure that is given."]}, "run_times": {"this_property": ["r²SCAN relaxation in a fixed cell, 9 runs (36 atoms, 63 k-points, spin-polarised): from 2.5 min (4 steps) to 13 min (5 steps) on 16 vCPUs, summing to 66 min."]}}